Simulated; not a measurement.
{"material": "amorphous As₁₅Ge₇Se₇₈", "nominal_atomic_percent": {"As": 15.0, "Ge": 7.0, "Se": 78.0}, "how_its_cells_were_made": "A learned potential (a NEP) cooled 6 melts of about 100 atoms (starting temperature 1200 K) at 0.7 K/ps, under 0.3 GPa, and another, PET-MAD, annealed them. VASP, in r²SCAN+rVV10 without spin, then relaxed each glass's atoms and volume at 0 K. The melts were cooled under a load, which was chosen to bring six trial glasses near their measured densities. So fast a quench leaves more disorder than a real glass has, and the composition may really crystallise or unmix.", "cell": "Number 2 of 6. One cell's values scatter about the glass's.", "atoms_in_the_cell": {"As": 16, "Ge": 7, "Se": 80}, "structure": {"method": "A learned potential's quench, last relaxed in r²SCAN+rVV10 by our DFT code.", "cubic_cell_side_angstrom": 14.594, "positions_angstrom": {"As": [[13.37, 10.02, 4.94], [4.76, 13.88, 3.04], [12.53, 1.18, 9.54], [10.18, 8.96, 5.01], [13.58, 13.74, 5.22], [5.14, 12.3, 8.95], [10.13, 2.49, 6.11], [12.68, 1.26, 2.11], [7.61, 9.71, 2.7], [11.43, 4.41, 3.45], [3.71, 6.08, 6.93], [1.01, 6.92, 12.32], [1.59, 3.09, 7.03], [1.56, 13.02, 3.16], [11.24, 10.67, 13.24], [7.85, 13.55, 1.26]], "Ge": [[8.73, 6.16, 7.97], [2.16, 11.43, 12.92], [11.3, 13.4, 0.35], [7.11, 2.73, 13.38], [8.15, 12.51, 8.1], [0.7, 13.65, 10.68], [4.2, 8.84, 4.58]], "Se": [[12.02, 6.61, 6.31], [10.03, 11.22, 7.51], [2.08, 10.69, 0.6], [6.8, 7.43, 8.61], [0.16, 9.34, 0.24], [10.9, 3.7, 8.07], [10.06, 14.19, 2.21], [1.58, 5.29, 6.06], [2.02, 8.74, 3.64], [10.9, 11.22, 9.7], [13.98, 2.88, 10.51], [4.76, 13.91, 0.77], [7.11, 13.66, 3.54], [11.8, 7.7, 13.41], [4.3, 10.83, 12.02], [5.09, 3.78, 12.64], [9.68, 1.41, 11.32], [10.57, 0.19, 6.7], [8.99, 4.17, 13.35], [3.61, 9.12, 10.53], [6.37, 6.13, 10.51], [8.74, 0.24, 8.25], [9.78, 9.34, 10.68], [13.03, 0.4, 14.49], [5.41, 0.13, 8.86], [1.02, 3.68, 14.44], [6.69, 2.72, 4.31], [12.3, 11.28, 0.74], [10.37, 7.75, 2.91], [12.64, 7.6, 2.45], [4.21, 9.71, 6.82], [1.55, 0.55, 9.03], [11.26, 7.55, 10.97], [4.13, 0.95, 10.68], [4.97, 3.17, 10.39], [7.85, 11.13, 0.81], [7.72, 7.14, 12.19], [1.92, 13.79, 12.73], [3.34, 7.11, 11.73], [9.97, 12.77, 13.1], [13.71, 8.21, 6.54], [1.37, 14.1, 5.31], [3.93, 7.0, 1.1], [8.5, 5.66, 5.65], [8.92, 10.94, 4.37], [0.35, 1.96, 2.72], [10.52, 2.35, 13.3], [0.94, 11.49, 9.75], [2.59, 8.15, 7.47], [12.26, 2.76, 5.02], [11.92, 3.43, 1.32], [7.19, 11.81, 10.15], [0.24, 4.21, 8.76], [13.75, 12.77, 3.0], [1.82, 0.42, 1.76], [4.54, 1.03, 6.18], [10.68, 7.54, 8.1], [6.34, 6.95, 0.97], [1.54, 4.56, 12.31], [4.09, 3.03, 7.29], [9.91, 8.84, 14.16], [3.35, 5.13, 2.35], [13.35, 11.75, 6.62], [0.32, 10.43, 11.79], [6.56, 1.98, 1.02], [4.98, 6.63, 4.95], [14.06, 0.48, 7.82], [5.28, 10.28, 3.04], [1.12, 10.38, 5.13], [7.56, 0.73, 12.15], [4.48, 1.9, 3.86], [3.17, 3.42, 0.78], [7.25, 3.88, 2.39], [6.39, 8.36, 13.68], [0.85, 7.08, 0.15], [6.19, 12.28, 6.74], [8.02, 7.95, 5.37], [13.43, 5.74, 3.74], [13.01, 14.09, 11.18], [8.91, 4.18, 9.26]]}}, "density": {"method": "The volume that VASP's r²SCAN+rVV10 gave after the learned potential's quench.", "known_error": "It was about 4% under the measured density in 32 chalcogenide glasses and films.", "g_per_cm3": 4.29}, "thermal_conductivity": {"method": "Calculated by the harmonic theory of Allen and Feldman, in r²SCAN+rVV10 without spin, by our plane-wave PAW DFT code. That relaxed the cell's atoms again at its volume, to 0.003 eV/Å, and found its force constants by perturbation theory, at 300 eV and Γ. They were interpolated to 4×4×4 wavevectors, with the long-ranged forces of the Born charges. A mode's diffusivity sums its couplings to the others by the heat flux, and we gave that sum's delta function a Gaussian's standard deviation of 0.36 meV, which is four spacings of the lower half of the modes. The modes have Bose–Einstein statistics, and the structure is frozen at every temperature. Anharmonicity, the long free paths of sound waves, any electrons' heat and a film's interfaces are left out.", "known_error": "It usually reads low, and it failed its check on changes. For about 35 chalcogenide glasses and films at room temperature, it gave a median of about 0.75 of the measured value, and 0.6 to 1.15 for eight in ten. Most bulk selenides read about 0.7, as did Ge₂Sb₂Te₅, the best-measured film, while one laboratory's films and two Te-rich glasses mostly read high. It followed the changes among bulk Ge–Ga–Se glasses, but among like tellurides it did worse than assuming none. Other temperatures are unchecked, and many such glasses soften or crystallise below 600 K.", "at_300_k_w_per_m_k": 0.145, "along_x_y_and_z_at_300_k_w_per_m_k": [0.133, 0.156, 0.147], "by_temperature_w_per_m_k": {"100 K": 0.132, "150 K": 0.14, "200 K": 0.143, "250 K": 0.144, "300 K": 0.145, "400 K": 0.146, "500 K": 0.147, "600 K": 0.147}}, "dielectric_response": {"method": "Perturbation theory in r²SCAN+rVV10 by our DFT code, on one shifted k-point, with the ions' part from the harmonic modes at Γ. One soft mode can dominate that part in a cell.", "known_error": "These weren't checked against measurements, and defect levels in a quenched cell's gap can inflate them. In 99 chalcogenide cells the electronic constant was a median 6% above that of a method in VASP, and the static one 9%. In this cell, the program warned that the k-points may be too few for this response.", "electronic_dielectric_constant": 7.79, "static_dielectric_constant": 12.0, "mean_born_charges_e": {"As": 1.8, "Ge": 2.43, "Se": -0.57}}, "run_times": ["r²SCAN+rVV10 relaxation, perturbation theory with a field and Allen–Feldman sums in our DFT code (103 atoms): 1,409 s on 16 vCPUs (AMD EPYC)."]}